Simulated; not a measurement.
{"formula": "LiCo2P3O10", "space_group": "P2_1/m", "property": "magnetic ordering temperature, exchange couplings and magnons", "method": {"name": "r²SCAN+U (U = 2.3 eV on Co) fit to collinear orders' energies, with a classical Monte Carlo", "program": "The DFT code and UppASD 6.0.2", "known_error": "On oxides and fluorides with a U it was mostly too low, and came within a quarter of the measured ordering temperature for 7 of 9 in our first test but only 1 of 11 in a second, where it gave 0.1 to 2 times the measured one, and it was far too high for a ferromagnetic iodide."}, "notes": ["These values belong to the calculated collinear order, which may well not be the real one, and another order would have others.", "The couplings are from the energies of collinear orders, with the relaxed crystal held. 22 runs were made, in cells of up to 64 atoms. The k-meshes have 16 to 45 points.", "The model leaves out anisotropy, which can hold a collinear order against a small gain.", "The Curie–Weiss temperature is much rougher than an ordering temperature, and can have the wrong sign where couplings compete.", "A coupling's neighbours are the number of such pairs that an atom of its first site has, on average.", "With the same couplings, quantum spins S would have mean-field and Curie–Weiss temperatures (S + 1)/S times as large as these classical ones.", "With a U the couplings and magnons may still be too strong. Classical spins order too low, which can hide that in the temperature.", "The remaining notes are on the crystal's structure and ground state.", "In our tests on oxides, the gap in r²SCAN with a U missed measured ones by 0.5 eV on average, and was about as often too wide as too narrow.", "r²SCAN+U can choose the wrong magnetic order, or give one to a crystal that really has none."], "caution": "Some of these results are doubtful; see the notes after them.", "values": {"neel_temperature_K": null, "mean_field_temperature_K": null, "curie_weiss_temperature_K": 2.2, "model_keeps_the_order": false, "magnon_bandwidth_meV": null, "mean_spins_with_what_they_induce_μB": {"Co": 3.0}, "chief_couplings": [{"pair": "Co–Co", "distance_Å": 3.07, "neighbours": 1, "spins": "parallel", "J_meV": 2.22}, {"pair": "Co–Co", "distance_Å": 3.25, "neighbours": 1, "spins": "parallel", "J_meV": 1.06}, {"pair": "Co–Co", "distance_Å": 4.59, "neighbours": 2, "spins": "opposed", "J_meV": -0.06}, {"pair": "Co–Co", "distance_Å": 5.42, "neighbours": 1, "spins": "parallel", "J_meV": -0.82}, {"pair": "Co–Co", "distance_Å": 5.53, "neighbours": 2, "spins": "opposed", "J_meV": -0.51}, {"pair": "Co–Co", "distance_Å": 6.12, "neighbours": 1, "spins": "parallel", "J_meV": 0.02}, {"pair": "Co–Co", "distance_Å": 6.44, "neighbours": 2, "spins": "opposed", "J_meV": -0.38}, {"pair": "Co–Co", "distance_Å": 7.36, "neighbours": 1, "spins": "opposed", "J_meV": -0.02}]}, "structure": {"cell": {"a": 4.595, "b": 8.486, "c": 9.008, "beta": 97.86}, "sites": [["Li", "2a", 0, 0, 0], ["Co", "4f", 0.0368, 0.0692, 0.3356], ["P", "2e", 0.3302, 0.25, 0.8226], ["P", "2e", 0.4593, 0.25, 0.1428], ["P", "2e", 0.6041, 0.25, 0.5376], ["O", "2e", 0.2997, 0.25, 0.447], ["O", "2e", 0.5534, 0.25, 0.975], ["O", "2e", 0.5645, 0.25, 0.7112], ["O", "2e", 0.7589, 0.25, 0.239], ["O", "4f", 0.158, 0.0997, 0.8142], ["O", "4f", 0.2252, 0.5995, 0.4834], ["O", "4f", 0.2838, 0.1005, 0.1562]], "relaxed_in": "r²SCAN+U (U = 2.3 eV on Co)", "starting_structure": "a measured one from the Crystallography Open Database"}, "ground_state": {"method": "r²SCAN+U", "program": "dft", "energy_above_hull_meV_per_atom": 0, "magnetic_order": "antiferromagnetic"}, "notes_on_the_results": {"notes": ["They are fitted to E = −Σ J e·e over pairs of unit vectors, so a positive J favours parallel spins. There are 12 couplings, out to 7.4 Å, which take in those of longer bonds. Of the couplings, 4 are too small to tell from none, and taken as none. The fit has no separate term for one bond within that reach. The fit misses the energies by 0.01 meV per spin, where those energies span 4.2 meV per spin.", "All of one atom's couplings add up to: Co +4.39 meV. In such a sum each counts as positive where it favours this order. In the model, parallel spins lie 1.9 meV per spin above this order, with the structure held.", "Cooled in UppASD, the model ends in a spiral or canted state, 0.15 meV per spin below this order. That gain is 6.4% of the cooled state's energy. In that state the Co–Co pairs at 3.25 Å that are parallel in this order have a mean cosine of +0.55, and the Co–Co pairs at 5.42 Å that are parallel in this order have a mean cosine of −0.45.", "In a classical Monte Carlo (UppASD) the cooled state orders at 6.6 K, against 18 K in mean field. Since that state isn't the collinear order that was calculated, neither of its temperatures is given as a value. In one direction its order has next to no stiffness, since its layers or chains are hardly coupled or since couplings cancel, and a lone layer or chain of such spins never quite orders. So the Monte Carlo's figure is only an estimate: the temperature at which the order spreads across the finite sample that was simulated, or across one of its layers. Whether and where the real crystal orders would depend on its anisotropy and on quantum fluctuations, which are left out."]}, "run_times": {"this_property": ["r²SCAN+U single point, 22 runs (spin-polarised): from 15 s (32 atoms, 45 k-points) to 38 s (64 atoms, 3×3×3 k-mesh) on 16 vCPUs (AMD EPYC), summing to 9.8 min.", "UppASD, classical Heisenberg Monte Carlo temperature scan with the model's ground state (8 spins and 44 couplings per cell, supercells of some thousands of spins): 54 s on 16 vCPUs (AMD EPYC).", "Together these used 2.9 vCPU-hours."]}}